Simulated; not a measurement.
{"formula": "CaCO3", "space_group": "Pnma", "property": "elastic stiffness", "method": {"name": "r²SCAN, from the stresses under strains of about 1% with the atoms relaxed, at 0 K", "program": "dft", "known_error": "In our tests of r²SCAN on semiconductors and insulators without moments, the bulk modulus was typically 6% from the measured one (167 crystals), and the shear modulus 4%, mostly too high (57)."}, "notes": ["The constants are the independent ones, in Voigt's notation, with x along a and y in the plane of a and b.", "The first three moduli are a polycrystal's, as Hill's means of Reuss's and Voigt's bounds, and they give the sound speeds and the Debye temperature. The hydrostatic bulk modulus is a single crystal's, in the limit of zero pressure. The minimum conductivity is Cahill's estimate of what vibrations alone would carry in the same solid fully disordered, at high temperature, and isn't the crystal's.", "An elastically stable crystal can still have unstable vibrations.", "The remaining notes are on the crystal's structure and ground state.", "The gap in r²SCAN is typically 20 to 30% too narrow, by our tests."], "structure": {"cell": {"a": 5.694, "b": 4.956, "c": 7.945}, "sites": [["Ca", "4c", 0.2404, 0.25, 0.0848], ["C", "4c", 0.0866, 0.25, 0.7377], ["O", "4c", 0.0972, 0.25, 0.5769], ["O", "8d", 0.0884, 0.0258, 0.8195]], "relaxed_in": "r²SCAN", "starting_structure": "a measured one from the Crystallography Open Database"}, "values": {"bulk_modulus_GPa": 77.3, "shear_modulus_GPa": 38.7, "young_modulus_GPa": 99.4, "poisson_ratio": 0.29, "elastically_stable": true, "elastic_constants_GPa": {"C11": 110, "C12": 31.6, "C13": 51.1, "C22": 189, "C23": 65.1, "C33": 120, "C44": 44.4, "C55": 43.3, "C66": 25.4}, "density_g_per_cm3": 2.97, "hydrostatic_bulk_modulus_GPa": 75.2, "bulk_modulus_bounds_GPa": [75.2, 79.4], "shear_modulus_bounds_GPa": [36.7, 40.7], "universal_anisotropy_index": 0.6, "bulk_over_shear_modulus": 2.0, "young_moduli_along_x_y_z_GPa": [87.9, 154, 81.8], "linear_compressibilities_along_x_y_z_per_TPa": [6.39, 2.81, 4.1], "longitudinal_sound_speed_km_per_s": 6.59, "transverse_sound_speed_km_per_s": 3.61, "mean_sound_speed_km_per_s": 4.03, "debye_temperature_K": 536, "minimum_lattice_thermal_conductivity_W_per_m_K": 1.5}, "measured": ["The measured bulk modulus is 66.5 GPa, from a fitted equation of state (quoted by Vidal-Daza et al., Physics and Chemistry of Minerals, 2023).", "The measured isotropic shear modulus is 35.8 GPa, at room temperature, by Brillouin spectroscopy, on a natural single crystal (Liu et al., Physics and Chemistry of Minerals, 2005).", "The measured hardness is 3.37 GPa, Knoop hardness, under 1.96 N along the 5.74 Å axis, by microindentation, on a natural single crystal (Kearney, thesis, 2006).", "A bulk modulus that is fitted to volumes under pressure depends on how fast the fit lets it rise with pressure, and can be off by several per cent. At room temperature it also tends to lie below its value at 0 K.", "Crystals usually soften as they warm, so a modulus that is measured at room temperature tends to lie below the true one at 0 K.", "A hardness depends on the load, and on the sample's defects and grain size.", "Measured on CaCO3 (calcite, R-3c): Debye temperature 494.5 K (single crystal, 298 K, from elastic constants, Hill average from single-crystal elastic constants, ultrasonic pulse).", "Measured on CaCO3 (R-3c): Debye temperature 495 K (298 K, from elastic constants, sound velocities).", "Measured on CaCO3 (calcite, R-3c): Poisson's ratio 0.32.", "Measured on CaCO3 (calcite, R-3c): Poisson's ratio 0.317 (298 K, Hill average of single-crystal stiffnesses, ultrasonic pulse).", "Measured on CaCO3 (calcite, R-3c): Poisson's ratio 0.317 (298 K, Hill average from measured single-crystal stiffnesses, ultrasonic pulse).", "Measured: Young's modulus 92.6 GPa (aragonite).", "Measured: bulk modulus 65.4 GPa (aragonite, powder, 298 K, high-pressure synchrotron X-ray diffraction).", "Measured: density 2.95 g/cm³ (aragonite, specific gravity).", "Measured: density 2.9 g/cm³ (aragonite).", "Measured: density 2.9 g/cm³ (aragonite, specific gravity).", "Measured on CaCO3 (calcite, R-3c): longitudinal speed of sound 6.26 km/s.", "Measured on CaCO3 (calcite, R-3c): longitudinal speed of sound 6600 m/s, or 6.6 km/s (average velocity for the mineral).", "Measured on CaCO3 (calcite, R-3c): longitudinal speed of sound 6.64 km/s (isotropic polycrystal average).", "Measured: shear modulus 39 GPa (aragonite, 298 K, polycrystalline average).", "Measured: shear modulus 39 GPa (aragonite).", "Measured: shear modulus 38.5 GPa (aragonite, single crystal, 298 K, isotropic aggregate value).", "Measured: transverse speed of sound 3.64 km/s (aragonite).", "Measured: transverse speed of sound 3.6 km/s (aragonite)."], "ground_state": {"method": "r²SCAN", "program": "dft", "energy_above_hull_meV_per_atom": 0, "magnetic_order": "none"}, "run_times": {"this_property": ["r²SCAN relaxation in a fixed cell for the elastic constants, 3 runs (20 atoms, 90 k-points, 5 steps): 8 to 11 s each on 16 vCPUs (AMD EPYC), summing to 27 s.", "r²SCAN relaxation in a fixed cell for the elastic constants, 3 runs (20 atoms, 90 k-points): from 11 s (1 step) to 51 s (5 steps) on 4 vCPUs, summing to 78 s.", "r²SCAN relaxation in a fixed cell for the elastic constants (20 atoms, 90 k-points, 5 steps): 3 s on one H100 GPU.", "Together these used 12 vCPU-minutes and 3 s of an H100."]}}